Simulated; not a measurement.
{"formula": "Rb5AtCl4", "space_group": "C2/m", "property": "effective masses", "method": {"name": "r²SCAN+rVV10 without spin–orbit coupling or phonons, as the bare bands' conductivity masses, averaged over each edge's carriers at 300 K", "program": "The DFT code and BoltzTraP2 26.3.1", "known_error": "Without spin–orbit coupling, masses in compounds of Tl, Pb, Bi, Po or At can be far off, and in our tests on two lead chalcogenides were about four times the measured ones or more."}, "notes": ["A carrier's mass is the harmonic mean over directions.", "The distance to the next band is the least at one k-point, among the states within 0.1 eV of the edge.", "Spin–orbit coupling on its heavy atoms can change the masses markedly.", "Values are capped at 50 mₑ. A heavier mass is only rough, and the interpolation's noise can make it far too light.", "The remaining notes are on the crystal's structure and ground state.", "Nearly all the compounds of At from which the hull is built are copies of like elements' compounds, so a missing competing phase is likelier than usual.", "Spin–orbit coupling, left out unless a result names it, is strong in At. In our r²SCAN tests it raised four astatides' formation energies by 0.2 eV per At atom, lowered KAtF₄'s by as much, and narrowed the astatides' gaps by up to 0.9 eV.", "The gap in r²SCAN+rVV10 is typically 20 to 30% too narrow, by our tests.", "With spin–orbit coupling a gap in r²SCAN+rVV10 is usually too narrow, so it needn't be nearer the real one than the gap without."], "values": {"electron_mass_mₑ": 0.4, "electron_masses_by_direction_mₑ": {"at 3° from [10−1]": 0.39, "across that direction": 0.4}, "electron_density_of_states_mass_mₑ": 0.39, "effective_density_of_conduction_states_at_300_K_per_cm3": 6.1e+18, "conduction_bottom_at": "Γ", "distance_to_the_next_conduction_band_eV": 1.56, "hole_mass_mₑ": 1.8, "hole_masses_by_direction_mₑ": {"along b": 0.59, "along a": "over 50", "normal to the ab plane": "over 50"}, "hole_density_of_states_mass_mₑ": 5.2, "effective_density_of_valence_states_at_300_K_per_cm3": 2.9e+20, "valence_top_at": "Γ", "distance_to_the_next_valence_band_eV": 0.43}, "structure": {"cell": {"a": 15.712, "b": 4.763, "c": 11.67, "beta": 119.31}, "sites": [["Rb", "2a", 0, 0, 0], ["Rb", "4i", 0.2064, 0, 0.8215], ["Rb", "4i", 0.3841, 0, 0.6135], ["At", "2c", 0, 0, 0.5], ["Cl", "4i", 0.2051, 0, 0.2886], ["Cl", "4i", 0.4066, 0, 0.1017]], "relaxed_in": "r²SCAN+rVV10", "starting_structure": "a guess, made by putting other elements into another crystal's structure, with its cell estimated from like compounds, by learned potentials and a fit to DFT's volumes"}, "ground_state": {"method": "r²SCAN+rVV10", "program": "dft", "energy_above_hull_meV_per_atom": 25, "magnetic_order": "none"}, "notes_on_the_results": {"notes": ["Holes, whose edge lies at Γ: 0.59 mₑ along b, 79 along a and 2800 normal to the ab plane, with a harmonic mean of 1.75. Their density-of-states mass, with all bands and valleys, is 5.16 mₑ. At the edge's own wavevector, the next band lies 0.53 eV lower. Among the states within 0.1 eV of the edge, that vertical distance falls to about 0.43 eV."]}, "run_times": {"this_property": ["r²SCAN+rVV10 single point with band energies, 6 runs (10 atoms, 30 k-points): from 6 s (bands at 46 k-points) to 43 s (bands at 320 k-points) on 16 vCPUs, summing to 2.2 min.", "BoltzTraP2, band interpolation and Boltzmann transport (10 atoms, 2 bands, 450 irreducible k-points): 13 s on 4 vCPUs (AMD EPYC).", "Together these used 37 vCPU-minutes."]}}